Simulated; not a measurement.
{"formula": "CaSn2S5", "space_group": "Pmmn", "property": "infrared spectrum", "method": {"name": "r²SCAN+rVV10, from the harmonic vibrations at Γ and the Born charges, with the response to a field in r²SCAN", "program": "dft", "known_error": "In our tests of r²SCAN on 200 measured infrared and Raman lines of 41 crystals, half of the frequencies were within 1.6% and nine in ten within 7%, soft ones worst, but no intensity was compared with a measurement."}, "notes": ["By symmetry, the optical modes are 8Ag + 3B1g + 5B2g + 8B3g, seen in Raman spectra alone; 7B1u + 7B2u + 4B3u, seen in infrared spectra alone; and 3Au, seen in neither.", "Only a few kinds of bond are examined in naming a mode's motion, so it may also stretch others.", "The lines are at their harmonic, transverse frequencies. Stability away from Γ wasn't calculated. Intensities are areas, averaged over directions and for a mole of the formula as it's written. A relative one has the largest as 100, and is null where symmetry forbids the line. Brackets give the direction of the field that is absorbed. Only the main shares of the kinetic energy are given.", "The values leave out spin–orbit coupling.", "The remaining notes are on the crystal's structure and ground state.", "The gap in r²SCAN+rVV10 is typically 20 to 30% too narrow, by our tests."], "caution": "The crystal's structure or ground state is in some doubt; see the notes after the results.", "structure": {"origin_choice": 2, "cell": {"a": 3.815, "b": 17.381, "c": 6.462}, "sites": [["Ca", "2a", 0.25, 0.25, 0.0327], ["Sn", "4e", 0.25, 0.6245, 0.4892], ["S", "2b", 0.25, 0.75, 0.303], ["S", "4e", 0.25, 0.066, 0.6835], ["S", "4e", 0.25, 0.6396, 0.8456]], "relaxed_in": "r²SCAN+rVV10", "starting_structure": "a calculated one from the Alexandria database"}, "values": {"infrared_active_lines": 18, "strongest_line_cm-1": 307, "its_intensity_km_per_mol": 613, "total_intensity_km_per_mol": 2464, "highest_polar_longitudinal_frequency_cm-1": 427, "lines": [{"frequency_cm-1": 22, "symmetry": "Ag", "relative_intensity": null, "raman_active": true, "kinetic_energy": "Sn 56%, S 33%"}, {"frequency_cm-1": 26, "symmetry": "B2g", "relative_intensity": null, "raman_active": true, "kinetic_energy": "S 44%, Sn 42%"}, {"frequency_cm-1": 27, "symmetry": "B2u (∥ b)", "relative_intensity": 2, "raman_active": false, "kinetic_energy": "S 59%, Sn 31%"}, {"frequency_cm-1": 36, "symmetry": "B3g", "relative_intensity": null, "raman_active": true, "kinetic_energy": "Sn 76%, S 24%"}, {"frequency_cm-1": 49, "symmetry": "Au", "relative_intensity": null, "raman_active": false, "kinetic_energy": "Sn 80%, S 20%"}, {"frequency_cm-1": 54, "symmetry": "B3g", "relative_intensity": null, "raman_active": true, "kinetic_energy": "S 46%, Ca 31%, Sn 24%"}, {"frequency_cm-1": 59, "symmetry": "B1g", "relative_intensity": null, "raman_active": true, "kinetic_energy": "Sn 82%, S 18%"}, {"frequency_cm-1": 67, "symmetry": "B3u (∥ a)", "relative_intensity": 4, "raman_active": false, "kinetic_energy": "S 49%, Sn 26%, Ca 25%"}, {"frequency_cm-1": 70, "symmetry": "B2g", "relative_intensity": null, "raman_active": true, "kinetic_energy": "Sn 41%, S 40%, Ca 19%"}, {"frequency_cm-1": 71, "symmetry": "B3g", "relative_intensity": null, "raman_active": true, "kinetic_energy": "S 49%, Sn 42%"}, {"frequency_cm-1": 81, "symmetry": "B2u (∥ b)", "relative_intensity": 2, "raman_active": false, "kinetic_energy": "S 50%, Sn 31%, Ca 19%"}, {"frequency_cm-1": 97, "symmetry": "B2u (∥ b)", "relative_intensity": 26, "raman_active": false, "kinetic_energy": "S 56%, Sn 41%"}, {"frequency_cm-1": 105, "symmetry": "B1u (∥ c)", "relative_intensity": 2, "raman_active": false, "kinetic_energy": "S 54%, Sn 44%"}, {"frequency_cm-1": 107, "symmetry": "Ag", "relative_intensity": null, "raman_active": true, "kinetic_energy": "Sn 78%, S 20%"}, {"frequency_cm-1": 110, "symmetry": "B1u (∥ c)", "relative_intensity": 8, "raman_active": false, "kinetic_energy": "S 53%, Sn 33%"}, {"frequency_cm-1": 128, "symmetry": "B3u (∥ a)", "relative_intensity": 0, "raman_active": false, "kinetic_energy": "S 100%"}, {"frequency_cm-1": 128, "symmetry": "B2g", "relative_intensity": null, "raman_active": true, "kinetic_energy": "S 100%"}, {"frequency_cm-1": 137, "symmetry": "Ag", "relative_intensity": null, "raman_active": true, "kinetic_energy": "S 85%"}, {"frequency_cm-1": 143, "symmetry": "B3g", "relative_intensity": null, "raman_active": true, "kinetic_energy": "S 84%"}, {"frequency_cm-1": 144, "symmetry": "B1g", "relative_intensity": null, "raman_active": true, "kinetic_energy": "S 98%"}, {"frequency_cm-1": 144, "symmetry": "Au", "relative_intensity": null, "raman_active": false, "kinetic_energy": "S 99%"}, {"frequency_cm-1": 167, "symmetry": "Ag", "relative_intensity": null, "raman_active": true, "kinetic_energy": "S 49%, Ca 47%"}, {"frequency_cm-1": 169, "symmetry": "B1u (∥ c)", "relative_intensity": 8, "raman_active": false, "kinetic_energy": "Ca 49%, S 46%"}, {"frequency_cm-1": 215, "symmetry": "Ag", "relative_intensity": null, "raman_active": true, "kinetic_energy": "S 65%, Ca 24%"}, {"frequency_cm-1": 219, "symmetry": "B1u (∥ c)", "relative_intensity": 6, "raman_active": false, "kinetic_energy": "S 63%, Ca 24%"}, {"frequency_cm-1": 233, "symmetry": "B2g", "relative_intensity": null, "raman_active": true, "kinetic_energy": "Ca 66%, S 34%"}, {"frequency_cm-1": 233, "symmetry": "B3u (∥ a)", "relative_intensity": 68, "raman_active": false, "kinetic_energy": "Ca 66%, S 34%"}, {"frequency_cm-1": 237, "symmetry": "B2u (∥ b)", "relative_intensity": 30, "raman_active": false, "kinetic_energy": "Ca 55%, S 44%"}, {"frequency_cm-1": 250, "symmetry": "B3g", "relative_intensity": null, "raman_active": true, "kinetic_energy": "S 49%, Ca 48%"}, {"frequency_cm-1": 276, "symmetry": "Ag", "relative_intensity": null, "raman_active": true, "kinetic_energy": "S 85%", "motion": "stretches Sn–S"}, {"frequency_cm-1": 277, "symmetry": "B1u (∥ c)", "relative_intensity": 34, "raman_active": false, "kinetic_energy": "S 84%", "motion": "stretches Sn–S"}, {"frequency_cm-1": 307, "symmetry": "B3u (∥ a)", "relative_intensity": 100, "raman_active": false, "kinetic_energy": "S 81%, Sn 19%", "motion": "stretches Sn–S"}, {"frequency_cm-1": 308, "symmetry": "Au", "relative_intensity": null, "raman_active": false, "kinetic_energy": "S 82%, Sn 18%", "motion": "stretches Sn–S"}, {"frequency_cm-1": 315, "symmetry": "B2g", "relative_intensity": null, "raman_active": true, "kinetic_energy": "S 83%, Sn 17%", "motion": "stretches Sn–S"}, {"frequency_cm-1": 316, "symmetry": "B1g", "relative_intensity": null, "raman_active": true, "kinetic_energy": "S 84%, Sn 16%", "motion": "stretches Sn–S"}, {"frequency_cm-1": 323, "symmetry": "B2u (∥ b)", "relative_intensity": 15, "raman_active": false, "kinetic_energy": "S 85%", "motion": "stretches Sn–S"}, {"frequency_cm-1": 324, "symmetry": "B3g", "relative_intensity": null, "raman_active": true, "kinetic_energy": "S 89%", "motion": "stretches Sn–S"}, {"frequency_cm-1": 326, "symmetry": "Ag", "relative_intensity": null, "raman_active": true, "kinetic_energy": "S 87%", "motion": "stretches Sn–S"}, {"frequency_cm-1": 328, "symmetry": "B1u (∥ c)", "relative_intensity": 0, "raman_active": false, "kinetic_energy": "S 87%", "motion": "stretches Sn–S"}, {"frequency_cm-1": 348, "symmetry": "B2u (∥ b)", "relative_intensity": 42, "raman_active": false, "kinetic_energy": "S 93%", "motion": "stretches Sn–S"}, {"frequency_cm-1": 371, "symmetry": "B3g", "relative_intensity": null, "raman_active": true, "kinetic_energy": "S 84%", "motion": "stretches Sn–S"}, {"frequency_cm-1": 394, "symmetry": "B2u (∥ b)", "relative_intensity": 3, "raman_active": false, "kinetic_energy": "S 76%, Sn 24%", "motion": "stretches Sn–S"}, {"frequency_cm-1": 398, "symmetry": "B3g", "relative_intensity": null, "raman_active": true, "kinetic_energy": "S 76%, Sn 23%", "motion": "stretches Sn–S"}, {"frequency_cm-1": 407, "symmetry": "B1u (∥ c)", "relative_intensity": 53, "raman_active": false, "kinetic_energy": "S 76%, Sn 24%", "motion": "stretches Sn–S"}, {"frequency_cm-1": 407, "symmetry": "Ag", "relative_intensity": null, "raman_active": true, "kinetic_energy": "S 76%, Sn 24%", "motion": "stretches Sn–S"}]}, "ground_state": {"method": "r²SCAN+rVV10", "program": "dft", "energy_above_hull_meV_per_atom": 125, "magnetic_order": "none"}, "notes_on_the_results": {"notes": ["The Born charges, as means over directions and each element's atoms, are 2.36 for Ca, 3.13 for Sn and −1.72 for S. A line's dipole needn't follow from the mean Born charges, since their principal values run from 1.81 to 2.69 for Ca, from 2.34 to 3.58 for Sn and from −2.82 to −0.90 for S.", "The remaining notes are on the crystal's structure and ground state.", "Another structure of this formula, one from the Materials Project in space group Pbam, lies 48 meV per atom below the crystal."]}, "run_times": {"this_property": ["r²SCAN+rVV10 finite-difference Γ-point phonons with their ground state (16 atoms, 36 k-points): 1.9 min on 16 vCPUs (Intel Xeon).", "r²SCAN DFPT permittivity and Born charges with their ground state (16 atoms, 36 k-points, 180-point k-mesh for the density and further k-points of its own for the field's response): 2.1 min on 16 vCPUs (Intel Xeon).", "Together these used 66 vCPU-minutes."]}}